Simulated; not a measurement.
{"material": "TiN(001) on HfN(001) (rock salt structure)", "family": "metal films on conducting carbides and nitrides", "design": {"metal": "TiN(001)", "substrate": "HfN(001)"}, "interface": "TiN(001) on HfN(001) (rock salt structure)", "metal_structure": "rock salt", "model": "A clean film on a clean face, at 0 K. It is strained to a common cell with at least six of its atoms to a layer, and never to a smaller one or a multiple of that, even where the two lattices match, so it usually meets the face at many different sites. The work of adhesion is the work to part them, or twice the metal's surface energy if that is less. The contact angle follows from it by the Young–Dupré equation.", "method": "r²SCAN+rVV10 with PAW at 450 eV, in the DFT code. The learned potential PET-MAD searched for the face's reconstruction and the film's placing, and DFT relaxed the lowest that it found, with the ceramic's lower half held and the film's outer layers rigid. There is no dipole correction. Each material's crystal and surface energy, and an insulator's band edges, were calculated once beforehand, and aren't among this design's timed runs.", "check_against_measurements": {"summary": "The work of adhesion was compared with published wetting, mostly read at second hand (Samsonov 1980, Xiao 1996, Nicholas 1998, Frage 2002, and others). Nearly all is of liquid drops, whose works were divided by 0.78, the median ratio of the liquids' measured tensions to the calculated surface energies. Only six pairs on these crystals were scored, too few for a verdict. Changes between Ag, Cu, Co and Ni on TiN were 0.89 J/m² off, against 1.68 for predicting none. The one change of substrate was 2.7 J/m² off, against a single doubtful angle for Co on ZrN, so the least change is supported only for a change of metal. On TiN and TiC, Ag, Cu, Co and Sn came out 0.5 to 1.2 J/m² too high. Pairs that reacted in the laboratory or were disputed were left out, though some are allowed here, such as Co on TiC. The angle was not scored, and the height is unchecked. Those six are all on the rock salt structure. Two that were found later, Cu on Mo₂C and Ag on Ti₂SnC, were missed by 0.1 and 0.2 J/m². The second was calculated to wet fully, so its value is just twice silver's surface energy. The other structures are unchecked, as are films of Sb, Bi and compounds.", "properties": {"work of adhesion": {"bar": "missed, with an error in a change of 1.30 J/m² where at most 0.45 was allowed, on 4 independent changes where 8 were needed", "least_change_taken_as_resolved": "1.5 J/m²"}}}, "warnings": ["The film is perfectly ordered, and none of its elements is let gather at a face. Its contact angle is only formal."], "work_of_adhesion_J_per_m2": 1.61, "work_to_part_J_per_m2": 1.61, "work_to_part_before_sides_relax_J_per_m2": 2.14, "work_to_part_by_PET_MAD_J_per_m2": 0.54, "given_back_as_sides_relax_J_per_m2": {"film": 0.12, "ceramic": 0.42}, "contact_angle_degrees": 96, "metal_surface_energy_J_per_m2": 1.78, "ceramic_surface_energy_mean_of_both_faces_J_per_m2": 2.04, "first_layer_above_highest_ceramic_atom_angstrom": 2.49, "first_layer_to_nearest_ceramic_atom": {"N–N": {"least_angstrom": 2.86, "mean_angstrom": 2.99, "film_atoms": 9, "film_atoms_near_the_least": 9, "near_means_within_angstrom": 0.35}, "N–Hf": {"least_angstrom": 2.39, "mean_angstrom": 2.87, "film_atoms": 9, "film_atoms_near_the_least": 4, "near_means_within_angstrom": 0.35}, "Ti–N": {"least_angstrom": 2.49, "mean_angstrom": 3.09, "film_atoms": 9, "film_atoms_near_the_least": 1, "near_means_within_angstrom": 0.35}, "Ti–Hf": {"least_angstrom": 2.96, "mean_angstrom": 3.08, "film_atoms": 9, "film_atoms_near_the_least": 8, "near_means_within_angstrom": 0.35}}, "in_the_top_angstrom_of_a_cell_of_the_bare_face": "1 N and 1 Hf", "area_angstrom2": 81.5, "film_principal_strains": [0.0075, 0.0075], "angle_as_laid_between_film_shortest_in_plane_bond_and_face_shortest_repeat_degrees": 0.0, "k_mesh": [3, 3, 1], "structure_relaxed_by_PET_MAD": {"cell_angstrom": [[6.385, 6.385, 0.0], [-6.385, 6.385, 0.0], [0.0, 0.0, 26.987]], "elements": ["N", "N", "N", "N", "N", "N", "N", "N", "Hf", "Hf", "Hf", "Hf", "Hf", "Hf", "Hf", "Hf", "N", "N", "N", "N", "N", "N", "N", "N", "Hf", "Hf", "Hf", "Hf", "Hf", "Hf", "Hf", "Hf", "N", "N", "N", "N", "N", "N", "N", "N", "Hf", "Hf", "Hf", "Hf", "Hf", "Hf", "Hf", "Hf", "N", "N", "N", "N", "N", "N", "N", "N", "Hf", "Hf", "Hf", "Hf", "Hf", "Hf", "Hf", "Hf", "Ti", "Ti", "Ti", "Ti", "Ti", "Ti", "Ti", "Ti", "Ti", "N", "N", "N", "N", "N", "N", "N", "N", "N", "Ti", "Ti", "Ti", "Ti", "Ti", "Ti", "Ti", "Ti", "Ti", "N", "N", "N", "N", "N", "N", "N", "N", "N", "Ti", "Ti", "Ti", "Ti", "Ti", "Ti", "Ti", "Ti", "Ti", "N", "N", "N", "N", "N", "N", "N", "N", "N", "Ti", "Ti", "Ti", "Ti", "Ti", "Ti", "Ti", "Ti", "Ti", "N", "N", "N", "N", "N", "N", "N", "N", "N"], "positions_angstrom": [[-1.596, 4.788, 5.5], [-1.596, 7.981, 5.5], [-4.789, 7.981, 5.5], [1.596, 4.788, 5.5], [1.596, 7.981, 5.5], [1.596, 11.174, 5.5], [-1.596, 11.174, 5.5], [4.789, 7.981, 5.5], [3.193, 9.578, 5.663], [-3.192, 6.385, 5.663], [0.0, 12.77, 5.663], [0.0, 3.192, 5.663], [0.0, 6.385, 5.663], [0.0, 9.578, 5.663], [-3.192, 9.578, 5.663], [3.193, 6.385, 5.663], [-3.193, 3.193, 7.816], [-3.193, 6.385, 7.816], [0.0, 0.0, 7.816], [0.0, 3.193, 7.816], [-0.0, 6.385, 7.816], [0.0, 9.578, 7.816], [3.193, 3.193, 7.816], [3.193, 6.385, 7.816], [-1.596, 4.789, 7.816], [-1.596, 7.982, 7.816], [1.596, 1.596, 7.816], [1.596, 4.789, 7.816], [1.596, 7.982, 7.816], [-4.789, 4.789, 7.816], [4.789, 4.789, 7.816], [-1.596, 1.596, 7.816], [-1.596, 4.787, 10.119], [-1.597, 7.99, 10.12], [1.6, 1.597, 10.202], [1.607, 4.788, 10.12], [1.606, 7.989, 10.121], [-4.786, 4.793, 10.202], [4.796, 4.793, 10.201], [-1.588, 1.596, 10.202], [-3.189, 3.193, 10.058], [-3.234, 6.387, 10.071], [0.0, 0.001, 10.116], [0.002, 3.15, 10.072], [0.004, 6.389, 10.051], [0.003, 9.624, 10.071], [3.196, 3.197, 10.058], [3.241, 6.388, 10.072], [3.202, 9.581, 12.266], [-3.191, 6.387, 12.32], [6.393, 6.387, 12.271], [0.008, 3.188, 12.319], [0.009, 6.388, 12.443], [0.008, 9.586, 12.318], [3.198, 3.196, 12.265], [3.206, 6.387, 12.316], [-1.565, 4.818, 12.229], [-1.565, 7.957, 12.23], [-4.746, 8.018, 12.518], [1.576, 4.816, 12.233], [1.576, 7.959, 12.235], [1.641, 11.142, 12.52], [-1.625, 11.139, 12.537], [4.76, 8.022, 12.538], [0.039, 14.914, 15.264], [2.179, 12.773, 15.262], [-2.09, 17.029, 15.282], [-2.101, 12.773, 15.265], [0.039, 10.632, 15.264], [-4.217, 14.903, 15.281], [2.168, 17.027, 15.28], [4.296, 14.901, 15.284], [0.039, 19.159, 15.191], [2.138, 14.873, 14.949], [4.306, 12.775, 15.136], [0.041, 17.042, 15.138], [0.04, 12.774, 15.241], [2.137, 10.676, 14.949], [-2.06, 14.872, 14.94], [-2.06, 10.676, 14.936], [0.041, 8.506, 15.14], [-4.229, 12.774, 15.144], [0.04, 17.035, 17.259], [2.161, 14.897, 17.227], [4.301, 12.773, 17.259], [-2.084, 14.896, 17.227], [0.039, 12.773, 17.274], [2.161, 10.65, 17.227], [-4.223, 12.772, 17.26], [-2.085, 10.651, 17.226], [0.04, 8.511, 17.26], [0.04, 14.902, 17.273], [2.171, 12.773, 17.271], [-2.091, 17.026, 17.265], [-2.089, 12.773, 17.273], [0.04, 10.642, 17.272], [-4.213, 14.904, 17.266], [2.172, 17.026, 17.266], [4.294, 14.904, 17.266], [0.041, 19.158, 17.24], [0.044, 14.903, 19.375], [2.172, 12.775, 19.375], [-2.085, 17.032, 19.375], [-2.085, 12.775, 19.375], [0.044, 10.646, 19.375], [-4.213, 14.903, 19.375], [2.172, 17.032, 19.375], [4.3, 14.903, 19.375], [0.044, 19.16, 19.375], [2.172, 14.903, 19.375], [4.3, 12.775, 19.375], [0.044, 17.032, 19.375], [0.044, 12.775, 19.375], [2.172, 10.646, 19.375], [-2.085, 14.903, 19.375], [-2.085, 10.646, 19.375], [0.044, 8.518, 19.375], [-4.213, 12.775, 19.375], [0.044, 17.032, 21.487], [2.172, 14.903, 21.487], [4.3, 12.775, 21.487], [-2.085, 14.903, 21.487], [0.044, 12.775, 21.487], [2.172, 10.646, 21.487], [-4.213, 12.775, 21.487], [-2.085, 10.646, 21.487], [0.044, 8.518, 21.487], [0.044, 14.903, 21.487], [2.172, 12.775, 21.487], [-2.085, 17.032, 21.487], [-2.085, 12.775, 21.487], [0.044, 10.646, 21.487], [-4.213, 14.903, 21.487], [2.172, 17.032, 21.487], [4.3, 14.903, 21.487], [0.044, 19.16, 21.487]]}, "structure_relaxed_by_DFT": {"cell_angstrom": [[6.385, 6.385, 0.0], [-6.385, 6.385, 0.0], [0.0, 0.0, 26.987]], "elements": ["N", "N", "N", "N", "N", "N", "N", "N", "Hf", "Hf", "Hf", "Hf", "Hf", "Hf", "Hf", "Hf", "N", "N", "N", "N", "N", "N", "N", "N", "Hf", "Hf", "Hf", "Hf", "Hf", "Hf", "Hf", "Hf", "N", "N", "N", "N", "N", "N", "N", "N", "Hf", "Hf", "Hf", "Hf", "Hf", "Hf", "Hf", "Hf", "N", "N", "N", "N", "N", "N", "N", "N", "Hf", "Hf", "Hf", "Hf", "Hf", "Hf", "Hf", "Hf", "Ti", "Ti", "Ti", "Ti", "Ti", "Ti", "Ti", "Ti", "Ti", "N", "N", "N", "N", "N", "N", "N", "N", "N", "Ti", "Ti", "Ti", "Ti", "Ti", "Ti", "Ti", "Ti", "Ti", "N", "N", "N", "N", "N", "N", "N", "N", "N", "Ti", "Ti", "Ti", "Ti", "Ti", "Ti", "Ti", "Ti", "Ti", "N", "N", "N", "N", "N", "N", "N", "N", "N", "Ti", "Ti", "Ti", "Ti", "Ti", "Ti", "Ti", "Ti", "Ti", "N", "N", "N", "N", "N", "N", "N", "N", "N"], "positions_angstrom": [[-1.596, 4.788, 5.5], [-1.596, 7.981, 5.5], [-4.789, 7.981, 5.5], [1.596, 4.788, 5.5], [1.596, 7.981, 5.5], [1.596, 11.174, 5.5], [-1.596, 11.174, 5.5], [4.789, 7.981, 5.5], [3.193, 9.578, 5.663], [-3.192, 6.385, 5.663], [0.0, 12.77, 5.663], [0.0, 3.192, 5.663], [0.0, 6.385, 5.663], [0.0, 9.578, 5.663], [-3.192, 9.578, 5.663], [3.193, 6.385, 5.663], [-3.193, 3.193, 7.816], [-3.193, 6.385, 7.816], [0.0, 0.0, 7.816], [0.0, 3.193, 7.816], [0.0, 6.385, 7.816], [0.0, 9.578, 7.816], [3.193, 3.193, 7.816], [3.193, 6.385, 7.816], [-1.596, 4.789, 7.816], [-1.596, 7.982, 7.816], [1.596, 1.596, 7.816], [1.596, 4.789, 7.816], [1.596, 7.982, 7.816], [-4.789, 4.789, 7.816], [4.789, 4.789, 7.816], [-1.596, 1.596, 7.816], [-1.604, 4.781, 10.117], [-1.603, 7.989, 10.118], [1.597, 1.598, 10.167], [1.602, 4.783, 10.122], [1.602, 7.987, 10.121], [-4.788, 4.788, 10.167], [4.787, 4.788, 10.167], [-1.598, 1.598, 10.167], [-3.192, 3.191, 10.045], [-3.24, 6.386, 10.033], [-0.002, -0.0, 10.111], [-0.001, 3.144, 10.035], [-0.0, 6.385, 10.021], [-0.001, 9.626, 10.036], [3.194, 3.195, 10.044], [3.242, 6.385, 10.038], [3.192, 9.577, 12.227], [-3.184, 6.385, 12.256], [6.386, 6.386, 12.236], [0.001, 3.203, 12.25], [0.003, 6.386, 12.458], [0.002, 9.568, 12.25], [3.191, 3.194, 12.226], [3.181, 6.386, 12.244], [-1.563, 4.827, 12.275], [-1.564, 7.944, 12.276], [-4.751, 8.017, 12.524], [1.56, 4.82, 12.281], [1.56, 7.951, 12.282], [1.634, 11.139, 12.526], [-1.631, 11.137, 12.545], [4.754, 8.02, 12.544], [0.041, 14.92, 15.135], [2.188, 12.775, 15.13], [-2.107, 17.012, 15.127], [-2.101, 12.775, 15.142], [0.041, 10.632, 15.137], [-4.197, 14.922, 15.123], [2.188, 17.015, 15.125], [4.278, 14.925, 15.126], [0.037, 19.161, 14.95], [2.134, 14.871, 14.859], [4.299, 12.775, 15.003], [0.043, 17.033, 15.007], [0.04, 12.775, 15.1], [2.135, 10.679, 14.858], [-2.056, 14.869, 14.851], [-2.056, 10.68, 14.851], [0.043, 8.517, 15.008], [-4.217, 12.775, 15.013], [0.042, 17.07, 17.119], [2.17, 14.904, 17.123], [4.335, 12.776, 17.119], [-2.088, 14.904, 17.123], [0.044, 12.776, 17.132], [2.17, 10.647, 17.123], [-4.254, 12.776, 17.119], [-2.088, 10.646, 17.124], [0.042, 8.481, 17.12], [0.042, 14.909, 17.126], [2.175, 12.776, 17.123], [-2.081, 17.039, 17.121], [-2.092, 12.776, 17.129], [0.042, 10.642, 17.126], [-4.222, 14.898, 17.12], [2.163, 17.039, 17.12], [4.304, 14.898, 17.121], [0.04, 19.161, 17.072], [0.041, 14.904, 19.235], [2.17, 12.776, 19.235], [-2.087, 17.032, 19.235], [-2.087, 12.776, 19.235], [0.041, 10.647, 19.235], [-4.216, 14.904, 19.235], [2.17, 17.032, 19.235], [4.298, 14.904, 19.235], [0.041, 19.161, 19.235], [2.17, 14.904, 19.235], [4.298, 12.776, 19.235], [0.041, 17.032, 19.235], [0.041, 12.776, 19.235], [2.17, 10.647, 19.235], [-2.087, 14.904, 19.235], [-2.087, 10.647, 19.235], [0.041, 8.519, 19.235], [-4.216, 12.776, 19.235], [0.041, 17.032, 21.348], [2.17, 14.904, 21.348], [4.298, 12.776, 21.348], [-2.087, 14.904, 21.348], [0.041, 12.776, 21.348], [2.17, 10.647, 21.348], [-4.216, 12.776, 21.348], [-2.087, 10.647, 21.348], [0.041, 8.519, 21.348], [0.041, 14.904, 21.348], [2.17, 12.776, 21.348], [-2.087, 17.032, 21.348], [-2.087, 12.776, 21.348], [0.041, 10.647, 21.348], [-4.216, 14.904, 21.348], [2.17, 17.032, 21.348], [4.298, 14.904, 21.348], [0.041, 19.161, 21.348]]}, "run_times": ["search of a film's placings with PET-MAD (136 atoms): 84 s on 16 vCPUs (AMD EPYC).", "r²SCAN+rVV10 relaxation of a slab, 5 runs (64 to 136 atoms): 59 to 619 s each on 16 vCPUs (AMD EPYC)."]}